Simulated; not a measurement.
{"formula": "Mg2TeSe", "space_group": "R3m", "property": "Bader charges", "method": {"name": "r²SCAN+rVV10, with Bader's analysis of the density", "program": "our DFT code", "known_error": "In our tests on over 100 crystals, our DFT code's and VASP's mean charges of an element differed by 0.01 e in the median, and by about 0.3 e at most, in perchlorates, where our DFT code's match a calculation with all the electrons."}, "notes": ["A Bader charge is not an oxidation state: in a salt it's usually smaller, and in an alloy it also counts how the atoms share the space.", "Our own script averages the atoms' charges, and gives any maximum of the density on a bond between two like atoms of a non-metal or metalloid to those atoms.", "The values leave out spin–orbit coupling.", "The remaining notes are on the crystal's structure and ground state.", "The gap in r²SCAN+rVV10 is typically 20 to 30% too narrow, by our tests.", "With spin–orbit coupling a gap in r²SCAN+rVV10 is usually too narrow, so it needn't be nearer the real one than the gap without."], "caution": "The crystal's structure or ground state is in some doubt; see the notes after the results.", "structure": {"cell": {"a": 4.368, "c": 21.47}, "sites": [["Mg", "3a", 0, 0, 0], ["Mg", "3a", 0, 0, 0.4874], ["Te", "3a", 0, 0, 0.617], ["Se", "3a", 0, 0, 0.1196]], "relaxed_in": "r²SCAN+rVV10", "starting_structure": "a calculated one from the Materials Project"}, "values": {"mean_charges_e": {"Mg": 1.63, "Te": -1.6, "Se": -1.66}, "mean_basin_volumes_Å3": {"Mg": 7.2, "Te": 55.5, "Se": 48.4}}, "ground_state": {"method": "r²SCAN+rVV10", "program": "our DFT code", "energy_above_hull_meV_per_atom": 38, "magnetic_order": "none"}, "notes_on_the_results": {"notes": ["The remaining notes are on the crystal's structure and ground state.", "Another structure of this formula, one from Alexandria in space group I-42d, lies 16 meV per atom below the crystal."]}, "run_times": {"this_property": ["Our DFT code, r²SCAN+rVV10 single point with Bader charges (4 atoms, 392 k-points): 8 s on 4 vCPUs (AMD EPYC)."]}}